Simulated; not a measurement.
{"formula": "LiCu3TiS4", "space_group": "P-43m", "property": "orbital make-up of the electronic states", "method": {"name": "r²SCAN, with Löwdin's projections of the states", "program": "our DFT code", "known_error": "In our tests on 61 crystals, our DFT code and VASP agreed within 0.05 eV on a centre and 1 point on a share nine times in ten, but another choice of orbitals often changes a share by 10 to 60% of itself, and typically moves a centre by 0.1 eV, or by 0.3 for an early metal's d and 0.7 for a metal's p."}, "notes": ["Our DFT code projects the states on free atoms' orbitals, made orthogonal by Löwdin's method, and our own script averages over energy, so counts and shares are approximate.", "A shell's centre is the mean energy of the middle 80% of its filled states, over all its element's atoms, and its marks are the means around their 10% and 90% points. Its count includes its share of the bonds, so a formally empty shell has one too.", "Energies are from the valence-band top, and states are counted down to −12 eV, or −17 for Ti 3d and S 3p. A shell may have gaps between its marks, so its centre is a mean and needn't be a level. Weight in a distant band can pull a mark far out, and the centre too.", "The shares of the highest filled and the lowest empty state are means over any states that are degenerate with them. Those within 0.3 eV can differ, since a flatter band nearby can outweigh that state.", "The rest of the states lies in shells that aren't named, such as most elements' outer s, or in no orbital, as between the atoms. Most metals' empty p shells aren't projected on, so their neighbours' counts and shares take in part of that weight.", "The remaining notes are on the crystal's structure and ground state.", "r²SCAN puts Cu's and Ag's filled d levels too high, so such a compound's gap is typically 0.6 to 1.1 eV too narrow, and can close."], "values": {"filled_shells": {"Cu 3d": {"electrons_per_atom": 9.7, "centre_eV": -2.05, "lower_mark_eV": -4.0, "upper_mark_eV": -0.8}, "Ti 3d": {"electrons_per_atom": 2.9, "centre_eV": -3.01, "lower_mark_eV": null, "upper_mark_eV": -0.8}, "S 3p": {"electrons_per_atom": 4.9, "centre_eV": -3.74, "lower_mark_eV": -5.3, "upper_mark_eV": -0.9}}, "shares_within_0.3_eV_of_the_valence_band_top_percent": {"Cu 3d": 49, "S 3p": 43, "Ti 3d": 6, "the rest": 3}, "shares_within_0.3_eV_of_the_conduction_band_bottom_percent": {"Ti 3d": 59, "S 3p": 17, "Cu 3d": 7, "the rest": 16}, "shares_of_the_highest_filled_state_percent": {"S 3p": 52, "Cu 3d": 46, "the rest": 2}, "shares_of_the_lowest_empty_state_percent": {"Ti 3d": 60, "S 3p": 16, "Cu 3d": 9, "the rest": 16}}, "structure": {"cell": {"a": 5.475}, "sites": [["Li", "1a", 0, 0, 0], ["Cu", "3c", 0, 0.5, 0.5], ["Ti", "1b", 0.5, 0.5, 0.5], ["S", "4e", 0.2603, 0.2603, 0.2603]], "relaxed_in": "r²SCAN", "starting_structure": "a calculated one, made by putting other elements into a structure from the Materials Project or the Crystallography Open Database and relaxing it with the learned potential PET-OMat"}, "ground_state": {"method": "r²SCAN", "program": "our DFT code", "energy_above_hull_meV_per_atom": 0, "magnetic_order": "none"}, "notes_on_the_results": {"notes": ["Part of Ti 3d lies far down, among the s bands, which pull its lower mark down to −7.6 eV, so that isn't given as a value."]}, "run_times": {"this_property": ["Our DFT code, r²SCAN single point with density of states (9 atoms, 5×5×5 k-mesh, 10×10×10 k-mesh for the density of states): 14 s on 4 vCPUs (AMD EPYC)."]}}